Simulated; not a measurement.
{"formula": "YNbPd2Sn2", "space_group": "Pmn2_1", "property": "effective masses", "method": {"name": "r²SCAN without spin–orbit coupling or phonons, as the bare bands' conductivity masses, averaged over each edge's carriers at 300 K", "program": "The DFT code and BoltzTraP2 26.3.1", "known_error": "In our tests against HSE06 with spin–orbit coupling, r²SCAN's mean masses were 8% off for the electrons of 12 semiconductors and 13% off for the holes of nine, which were mostly too light."}, "notes": ["A carrier's mass is the harmonic mean over directions.", "The distance to the next band is the least at one k-point, among the states within 0.1 eV of the edge.", "Spin–orbit coupling on its heavy atoms can change the masses markedly.", "Coordinates of k are in the reciprocal axes of the conventional cell.", "The remaining notes are on the crystal's structure and ground state.", "In an intermetallic compound, boride, carbide or silicide of a transition metal, the gap in r²SCAN can be too wide as well as too narrow."], "structure": {"cell": {"a": 4.498, "b": 9.052, "c": 6.425}, "sites": [["Y", "2a", 0, 0.1219, 0], ["Nb", "2a", 0, 0.6238, 0.0054], ["Pd", "2a", 0, 0.3886, 0.2633], ["Pd", "2a", 0, 0.8554, 0.2385], ["Sn", "2a", 0, 0.1334, 0.4929], ["Sn", "2a", 0, 0.6206, 0.5158]], "relaxed_in": "r²SCAN", "starting_structure": "a calculated one from the Open Quantum Materials Database"}, "values": {"electron_mass_mₑ": 0.78, "electron_masses_by_direction_mₑ": {"along c": 0.52, "along a": 0.78, "along b": 1.6}, "electron_density_of_states_mass_mₑ": 1.4, "effective_density_of_conduction_states_at_300_K_per_cm3": 4e+19, "conduction_bottom_at": "zone-boundary point k = (0.5, 0, 0)", "distance_to_the_next_conduction_band_eV": 0.0, "hole_mass_mₑ": 0.91, "hole_masses_by_direction_mₑ": {"along b": 0.7, "along c": 0.93, "along a": 1.3}, "hole_density_of_states_mass_mₑ": 1.5, "effective_density_of_valence_states_at_300_K_per_cm3": 4.6e+19, "valence_top_at": "Γ", "distance_to_the_next_valence_band_eV": 0.0}, "ground_state": {"method": "r²SCAN", "program": "dft", "energy_above_hull_meV_per_atom": 30, "magnetic_order": "none"}, "notes_on_the_results": {"notes": ["Two bands meet at the conduction bottom, to within 5 meV."]}, "run_times": {"this_property": ["r²SCAN single point with band energies, 2 runs (12 atoms, 96 k-points): 16 s (bands at 1 k-point) and 24 s (bands at 48 k-points) on 4 vCPUs (AMD EPYC).", "r²SCAN single point with band energies, 5 runs (12 atoms, 96 k-points): from 20 s (bands at 236 k-points) to 32 s (bands at 320 k-points) on 16 vCPUs (AMD EPYC), summing to 2.2 min.", "BoltzTraP2, band interpolation and Boltzmann transport (12 atoms, 8 bands, 683 irreducible k-points): 22 s on 4 vCPUs (AMD EPYC).", "Together these used 39 vCPU-minutes."]}}